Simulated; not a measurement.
{"formula": "CdGa2Te2Se2", "space_group": "C2", "property": "band gap under pressure", "method": {"name": "r²SCAN+rVV10, from cells of slightly less and more volume with the shape and atoms relaxed, at 0 K", "program": "dft", "known_error": "In our tests of r²SCAN on nine mostly stiff crystals without moments, the gap's dE/d ln V was on average 1.0 eV from the measured one and its dE/dP 7 meV per GPa, though a soft crystal's error per GPa can be many times that."}, "notes": ["The slopes leave out spin–orbit coupling, which can change them.", "The remaining notes are on the crystal's structure and ground state.", "The gap in r²SCAN+rVV10 is typically 20 to 30% too narrow, by our tests.", "With spin–orbit coupling a gap in r²SCAN+rVV10 is usually too narrow, so it needn't be nearer the real one than the gap without."], "structure": {"cell": {"a": 8.337, "b": 11.155, "c": 5.944, "beta": 133.25}, "sites": [["Cd", "2a", 0, 0, 0], ["Ga", "2a", 0, 0.5013, 0], ["Ga", "2b", 0, 0.2643, 0.5], ["Te", "4c", 0.217, 0.6464, 0.4739], ["Se", "4c", 0.228, 0.3689, 0.9931]], "relaxed_in": "r²SCAN+rVV10", "starting_structure": "a calculated one, made by putting other elements into a structure from the Materials Project or the Crystallography Open Database and relaxing it with the learned potential PET-OMat"}, "values": {"gap_slope_with_pressure_meV_per_GPa": null, "gap_slope_with_log_volume_eV": null, "least_direct_gap_slope_with_log_volume_eV": -2.18, "hydrostatic_bulk_modulus_GPa": 37.2}, "ground_state": {"method": "r²SCAN+rVV10", "program": "dft", "energy_above_hull_meV_per_atom": 12, "band_gap_eV": 1.56, "band_gap_with_spin_orbit_eV": 1.41, "magnetic_order": "none"}, "notes_on_the_results": {"notes": ["With 2% less and more volume (steps of 0.02 in ln V), and the shape and atoms relaxed, the pressure changes by +0.78 and −0.71 GPa, which is a bulk modulus of 37.2 GPa. Each 1% of volume changes a by 0.29%, b by 0.32% and c by 0.33%, and the angles too.", "The r²SCAN+rVV10 gap changes by +23 meV when squeezed and by −46 meV when stretched. Those make no single slope, as the bottom of the conduction bands moves to another k-point when squeezed. The squeezed side alone gives a dE/d ln V of −1.13 eV and the stretched side −2.30, and neither counts as a result.", "The least direct gap changes by +41 meV when squeezed and by −46 meV when stretched, so its dE/d ln V is −2.18 eV and its dE/dP is 58.7 meV per GPa."]}, "run_times": {"this_property": ["r²SCAN+rVV10 relaxation in a fixed cell, 9 runs (7 atoms, 200 k-points): from 14 s (1 step) to 68 s (3 steps) on 16 vCPUs (Intel Xeon), summing to 4.7 min.", "r²SCAN+rVV10 single point with band energies, 3 runs (7 atoms, 48 k-points, bands at 51 k-points): 20 s each on 4 vCPUs (Intel Xeon), summing to 60 s.", "Together these used 80 vCPU-minutes."]}}